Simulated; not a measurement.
{"formula": "Ga2ZrI6", "space_group": "R-3", "property": "spin–orbit splittings at the band edges", "method": {"name": "r²SCAN with spin–orbit coupling", "program": "dft", "known_error": "In our tests on 11 semiconductors with no atom heavier than tellurium, r²SCAN's split-off energies were typically 5% under the measured ones (in Carrier and Wei, arXiv:cond-mat/0403409), while its gaps are usually too narrow, and its spin splittings have had only one test against measurement (Sakano et al., arXiv:1205.3005)."}, "notes": ["The bands, and so the gap, were made self-consistent with spin–orbit coupling, with no atom moved.", "The crystal has an inversion, which with time reversal keeps every level twofold, so no band's spins are split.", "Coordinates of k are in the reciprocal axes of the conventional cell.", "The remaining notes are on the crystal's structure and ground state.", "The gap of a halide in r²SCAN+rVV10 is typically 25 to 35% too narrow, by our tests."], "values": {"r²SCAN_gap_without_the_coupling_eV": 1.26, "r²SCAN_gap_with_the_coupling_eV": 1.23, "valence_top_at": "Γ", "conduction_bottom_at": "zone-boundary point k = (0, 0.5, 1)", "valence_spin_splitting_meV": 0, "valence_spin_splitting_coefficient_α_eV_Å": 0, "conduction_spin_splitting_meV": 0, "conduction_spin_splitting_coefficient_α_eV_Å": 0}, "structure": {"cell": {"a": 7.708, "c": 19.737}, "sites": [["Ga", "6c", 0, 0, 0.3272], ["Zr", "3a", 0, 0, 0], ["I", "18f", -0.0179, 0.2943, 0.9157]], "relaxed_in": "r²SCAN+rVV10", "starting_structure": "a calculated one, made by putting other elements into a structure from the Materials Project or the Crystallography Open Database and relaxing it with the learned potential PET-OMat"}, "ground_state": {"method": "r²SCAN+rVV10", "program": "dft", "energy_above_hull_meV_per_atom": 12, "magnetic_order": "none"}, "notes_on_the_results": {"notes": ["Without the coupling, neither edge is a threefold level that lies clear of the other bands, so no split-off energy is given."]}, "run_times": {"this_property": ["r²SCAN single point, 2 runs (9 atoms): 3 s (3×3×3 k-mesh) and 12 s (5×5×5 k-mesh) on 4 vCPUs (Intel Xeon 6975P-C).", "r²SCAN single point with band energies, 2 runs (9 atoms, 3×3×3 k-mesh): 7 s (bands at 15 k-points) and 12 s (bands at 47 k-points) on 4 vCPUs.", "r²SCAN single point with band energies (9 atoms, 3×3×3 k-mesh, bands at 49 k-points): 7 s on 16 vCPUs (AMD EPYC).", "r²SCAN+SOC single point with band energies (9 atoms, 3×3×3 k-mesh, with a search for the band edges over many further k-points): 11 s on 16 vCPUs (Intel Xeon).", "Together these used 7.1 vCPU-minutes."]}}